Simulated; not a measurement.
{"formula": "Al2Cr4Se9", "space_group": "P-3c1", "property": "electric field gradients and quadrupole couplings", "method": {"name": "r²SCAN", "program": "dft", "known_error": "In our tests on 74 crystals, none a known magnet or with a U, 83 quadrupole couplings lay typically 10% from the measured ones, but small ones can be far off, and in four salts with nearly degenerate d orbitals Fe's Mössbauer splittings were mostly 1.6 to 3 times too large."}, "notes": ["The gradients are for atoms at rest. Vzz is the tensor's principal value of largest size. A coupling is the size of eQVzz/h, for the isotope's tabulated quadrupole moment Q (Stone, IAEA, INDC(NDS)-0833, 2021). A site's number counts its element's sites in the structure's order.", "The gradients are those of the magnetic state, whose order, uneven filling of the orbitals or slight distortion can give a site a gradient or an asymmetry that the structure's symmetry forbids. Where it makes a site's atoms differ, the largest is given. An NQR line leaves out the hyperfine field of that order, which would split it.", "The remaining notes are on the crystal's structure and ground state.", "r²SCAN can choose the wrong magnetic order, or give one to a crystal that really has none."], "caution": "The crystal's structure or ground state is in some doubt; see the notes after the results.", "values": {"sites": {"Al": {"Vzz_1e21_V_per_m2": 0.196, "asymmetry": 0.0, "Vzz_axis": "along c", "isotope": "27Al", "quadrupole_coupling_size_MHz": 0.696, "highest_NQR_line_MHz": 0.209}, "Cr1": {"Vzz_1e21_V_per_m2": 0.185, "asymmetry": 0.0, "isotope": "53Cr", "quadrupole_coupling_size_MHz": 0.672, "highest_NQR_line_MHz": 0.336}, "Cr2": {"Vzz_1e21_V_per_m2": -0.154, "asymmetry": 0.0, "isotope": "53Cr", "quadrupole_coupling_size_MHz": 0.559, "highest_NQR_line_MHz": 0.28}, "Se1": {"Vzz_1e21_V_per_m2": -8.17, "asymmetry": 0.4}, "Se2": {"Vzz_1e21_V_per_m2": -9.79, "asymmetry": 0.2}}}, "structure": {"cell": {"a": 6.386, "c": 17.167}, "sites": [["Al", "4c", 0, 0, 0.1531], ["Cr", "4d", "1/3", "2/3", 0.012], ["Cr", "4d", "1/3", "2/3", 0.321], ["Se", "6f", 0.3083, 0, 0.25], ["Se", "12g", 0.0257, 0.3593, 0.9168]], "relaxed_in": "r²SCAN", "starting_structure": "a calculated one from the Alexandria database"}, "ground_state": {"method": "r²SCAN", "program": "dft", "energy_above_hull_meV_per_atom": 66, "magnetic_order": "ferromagnetic"}, "notes_on_the_results": {"notes": ["By Löwdin's projections, Al's p orbital along the axis of Vzz holds 0.57 electrons, and the two across it 0.59 each on average. These counts move charge from anions to cations, so they compare only between sites with like neighbours, and to about 0.03 electron. In our tests an imbalance of under 0.2 electron followed the gradient poorly.", "The remaining notes are on the crystal's structure and ground state.", "The gap depends on the magnetic order: on the k-points of the final runs in r²SCAN, an order with opposed spins at +15.2 meV per Cr has a gap about 0.5 eV wider than the given order's.", "Without a U, the gap in r²SCAN of a compound with moments on an open d shell can be several times too narrow."]}, "run_times": {"this_property": ["r²SCAN single point with electric field gradients (30 atoms, 72 k-points, spin-polarised): 26 s on 16 vCPUs (AMD EPYC).", "r²SCAN single point (30 atoms, 72 k-points, spin-polarised): 1.8 min on 16 vCPUs (Intel Xeon).", "Together these used 36 vCPU-minutes."]}}